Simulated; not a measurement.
{"subject": "a clean grain boundary", "material": "W (bcc)", "boundary": "Σ59 (553)[1-10] symmetric tilt boundary", "method": "Plane-wave PAW DFT in our DFT code, at 0 K, without vibrations or spin–orbit coupling. The cell is a periodic bicrystal of 136 atoms, with two equivalent boundaries about 14 Å apart. r²SCAN relaxed its atoms (to 0.01 eV/Å, from a shaken start in place of the program's test for saddles) and its third vector, with the other two held at r²SCAN's bulk lattice. The boundary's energy is the bicrystal's excess over the perfect crystal, on the same k-points in the plane. The work of separation is the energy to part one boundary into two faces in the same repeat, so it has no plastic work and no larger reconstruction. The faces are as the cut leaves them, and may keep part of the boundary. r²SCAN relaxed the faces on a coarser mesh, and their energy is on the bicrystal's. The values in PBEsol and RPBE are single points on r²SCAN's structures, scaled evenly to each method's own bulk volume. The bicrystal's mesh has 48 k-points, a Gaussian smearing of 0.15 eV is extrapolated to none, and the smooth cutoff's middle is 450 eV in r²SCAN, 450 eV in PBEsol and 450 eV in RPBE. The search for lower electronic states was on for these energies.", "search": "Potentials only proposed the structures. 1,611 trials, many with annealing, varied the grains' slide and the boundary's number of atoms, in one coincidence cell alone. Most ran on the learned potential NEP89, and the learned potential PET-MAD ranked the best. The first two searches, which were independent, ended on the same energy. r²SCAN relaxed 4 candidates, and this is the lowest that ended soundly, or the simplest within 0.003 J/m² plus 0.7% of it. The cut is the weakest that the potential found among 108 flat and wavy ones, with the two weakest compared in r²SCAN.", "lab_check": "This sort missed its lab check, of clean boundaries in metals. The median of three of our higher-energy boundaries stood for a polycrystal. The energies were measured hot, and ours are at 0 K. Works of separation are unchecked.", "our_tests": "These are of samples from all our crystals. Of 62 boundaries searched again, about three times as long and from other seeds, 4 fell by 3 to 5% in energy and no other by over 1%. In 30, grains 1.7 times as thick changed the energy by 1.3% on average (at most 6.5%), and the excess volume by 0.03 Å (10% of its mean). Relaxing 13 again, with no symmetry and the program's own tolerances and test for saddles, left 12 within 0.5%, while one grain of the other transformed. On six, VASP's r²SCAN was within 3% of our DFT code's in the work of separation, and in the energy within 4%, or 0.003 J/m² for a twin of 0.02.", "geometry": {"relation": "The upper grain is the lower one turned by 180° about the boundary's normal.", "disorientation_deg": 46.0, "lower_grain's_directions": {"x": "[1-10]", "y": "[3 3 -10]"}, "r²SCAN_lattice_constants_A": [3.169, 3.169, 3.169], "in_series": ["symmetric tilt about [1-10], at 134.0° (the tilt angle, which is 0° on (001))"]}, "boundary_energy_J_m2": {"r²SCAN": 2.872, "PBEsol": 2.73, "RPBE": 2.549}, "work_of_separation_J_m2": {"r²SCAN": 4.95, "PBEsol": 5.18, "RPBE": 4.3}, "agreement": "The methods agree on the sign of the boundary's energy, and span 11% of r²SCAN's value. The methods agree on the sign of the work of separation, and span 18% of r²SCAN's value.", "r²SCAN_plain_faces": {"about": "r²SCAN relaxed the perfect crystal's slab, 14 Å thick or more and in its smallest repeat, at the flat cut on this plane that the potential found weakest. Where the grains' planes differ, it's the mean of their two slabs. The work to those faces is the work of that cleaving less the boundary's energy.", "work_of_cleaving_the_perfect_crystal_J_m2": 7.85, "work_of_separation_to_those_faces_J_m2": 4.98}, "r²SCAN_form": {"about": "A bond joins atoms within 3.83 Å. An atom is disturbed if its nearest shells, of twelve or more atoms, lie, as a root mean square, over a tenth of the shortest bond from their places in either grain. A hole's radius is the distance from its middle to the nearest nucleus. Counts are for one boundary.", "excess_volume_A3_per_A2": 0.3, "repeat_in_coincidence_cells": 1, "repeat's_area_A2": 77.1, "the_boundary's_plane_is": "no mirror or glide plane", "disturbed_atoms_per_nm2": 29.8, "net_bonds_missing_per_nm2": 11.7, "bonds_cut_in_separation_per_nm2": 55.7, "shortest_distances_A": {"bicrystal": {"W–W": 2.45}, "bulk": {"W–W": 2.74}}, "roomiest_hole's_radius_A": {"bicrystal": 2.18, "bulk": 1.77}}, "r²SCAN_sites": {"about": "The 12 most disturbed of the boundary's unlike sites, and then the bulk's.", "columns": ["element", "height_over_the_boundary_A", "in_each_repeat", "bonds", "shortest_bond_A", "mean_bond_A", "voronoi_volume_A3", "bader_charge_e"], "rows": [["W", -0.47, 1, 11, 2.45, 2.77, 15.1, -0.22], ["W", -0.49, 1, 12, 2.61, 2.89, 16.6, -0.06], ["W", -0.48, 1, 12, 2.55, 2.85, 15.8, -0.09], ["W", 0.86, 1, 12, 2.67, 2.93, 17.5, -0.05], ["W", -0.51, 1, 14, 2.7, 3.02, 17.4, -0.04], ["W", 0.82, 1, 12, 2.57, 2.87, 16.3, -0.09], ["W", 0.8, 1, 12, 2.53, 2.84, 15.7, -0.11], ["W", -0.81, 1, 16, 2.68, 3.16, 18.6, 0.07], ["W", -1.02, 1, 14, 2.75, 3.1, 19.4, 0.11], ["W", -0.74, 1, 16, 2.67, 3.12, 18.1, 0.08], ["W", 1.29, 1, 14, 2.71, 3.07, 18.6, 0.06], ["W", 2.34, 1, 12, 2.67, 2.88, 16.5, -0.15], ["W", "bulk", null, 14, 2.74, 2.93, 15.9, 0.0]]}, "r²SCAN_other_forms": [{"repeat_in_coincidence_cells": 1, "boundary_energy_J_m2": 2.882, "excess_volume_A3_per_A2": 0.3}], "r²SCAN_structure": {"about": "The relaxed bicrystal, in Cartesian Å. One boundary lies at z = 14.32, and the other at about 0.", "cell": [[4.482, 0.0, 0.0], [-2.241, 17.212, 0.0], [0.0, 0.0, 28.644]], "atoms": ["W 1.12 6.08 0.80", "W 1.12 11.34 0.82", "W 1.12 16.63 0.86", "W 3.36 4.61 1.15", "W -1.12 9.88 1.19", "W -1.12 15.17 1.29", "W 1.12 3.07 1.91", "W 1.12 8.40 2.04", "W 1.12 13.67 2.09", "W 3.36 1.65 2.34", "W 3.36 6.93 2.59", "W -1.12 12.21 2.67", "W 1.12 0.20 2.86", "W 1.12 5.46 3.29", "W 1.12 10.74 3.36", "W 1.12 15.99 3.49", "W 3.36 4.00 3.84", "W -1.12 9.28 3.96", "W -1.12 14.54 4.09", "W 1.12 2.53 4.46", "W 1.12 7.82 4.65", "W 1.12 13.09 4.76", "W 3.36 1.08 5.02", "W 3.36 6.35 5.27", "W -1.12 11.63 5.38", "W -1.12 16.85 5.61", "W 1.12 4.87 5.90", "W 1.12 10.15 6.02", "W 1.12 15.41 6.20", "W 3.36 3.41 6.52", "W -1.12 8.69 6.66", "W -1.12 13.96 6.82", "W 1.12 1.95 7.11", "W 1.12 7.22 7.30", "W 1.12 12.50 7.42", "W 3.36 0.51 7.73", "W 3.36 5.75 7.94", "W -1.12 11.03 8.05", "W -1.12 16.28 8.31", "W 1.12 4.28 8.58", "W 1.12 9.56 8.68", "W 1.12 14.84 8.89", "W 3.36 2.84 9.21", "W 3.36 8.09 9.34", "W -1.12 13.37 9.49", "W 1.12 1.38 9.82", "W 1.12 6.62 9.96", "W 1.12 11.90 10.05", "W 1.12 17.17 10.45", "W 3.36 5.17 10.65", "W -1.12 10.43 10.73", "W -1.12 15.72 11.04", "W 1.12 3.70 11.27", "W 1.12 8.97 11.32", "W 1.12 14.29 11.47", "W 3.36 2.25 11.94", "W 3.36 7.51 12.04", "W -1.12 12.77 12.13", "W 1.12 0.77 12.52", "W 1.12 6.04 12.58", "W 1.12 11.27 12.59", "W 1.12 16.58 13.31", "W 3.36 4.57 13.51", "W -1.12 9.84 13.58", "W -1.12 15.08 13.81", "W 1.12 3.13 13.84", "W 1.12 8.41 13.84", "W 1.12 13.58 13.85", "W 1.12 11.13 15.12", "W 1.12 5.87 15.14", "W 1.12 0.58 15.18", "W -1.12 12.61 15.47", "W 3.36 7.33 15.51", "W 3.36 2.05 15.61", "W 1.12 14.14 16.23", "W 1.12 8.81 16.36", "W 1.12 3.54 16.41", "W -1.12 15.57 16.66", "W -1.12 10.28 16.91", "W 3.36 5.00 16.99", "W 1.12 17.01 17.18", "W 1.12 11.75 17.61", "W 1.12 6.47 17.68", "W 1.12 1.23 17.82", "W -1.12 13.21 18.16", "W 3.36 7.93 18.29", "W 3.36 2.68 18.41", "W 1.12 14.69 18.78", "W 1.12 9.39 18.98", "W 1.12 4.12 19.08", "W -1.12 16.13 19.34", "W -1.12 10.86 19.59", "W 3.36 5.59 19.70", "W 3.36 0.37 19.93", "W 1.12 12.34 20.23", "W 1.12 7.06 20.34", "W 1.12 1.80 20.52", "W -1.12 13.80 20.84", "W 3.36 8.52 20.98", "W 3.36 3.25 21.14", "W 1.12 15.26 21.44", "W 1.12 10.00 21.62", "W 1.12 4.71 21.75", "W -1.12 16.70 22.05", "W -1.12 11.46 22.26", "W 3.36 6.18 22.38", "W 3.36 0.93 22.63", "W 1.12 12.93 22.90", "W 1.12 7.65 23.00", "W 1.12 2.37 23.22", "W -1.12 14.38 23.53", "W -1.12 9.13 23.66", "W 3.36 3.84 23.81", "W 1.12 15.84 24.14", "W 1.12 10.60 24.28", "W 1.12 5.31 24.37", "W 1.12 0.04 24.77", "W -1.12 12.04 24.98", "W 3.36 6.78 25.06", "W 3.36 1.49 25.36", "W 1.12 13.51 25.59", "W 1.12 8.25 25.64", "W 1.12 2.93 25.79", "W -1.12 14.96 26.26", "W -1.12 9.70 26.36", "W 3.36 4.45 26.45", "W 1.12 16.44 26.84", "W 1.12 11.17 26.90", "W 1.12 5.94 26.91", "W 1.12 0.63 27.63", "W -1.12 12.64 27.83", "W 3.36 7.38 27.90", "W 3.36 2.13 28.14", "W 1.12 14.08 28.16", "W 1.12 8.81 28.16", "W 1.12 3.64 28.17"]}, "run_times": ["search for the boundary's low forms, on the learned potential NEP89 (in LAMMPS) and the learned potential PET-MAD, 2 runs: 460 to 471 s each on 16 vCPUs (AMD EPYC).", "r²SCAN relaxation of the bulk, in our DFT code (1 atoms): 18 s on 16 vCPUs (AMD EPYC).", "r²SCAN relaxation of one form of the boundary, with single points of it and of the perfect crystal, in our DFT code, 4 runs (132 to 138 atoms): 543 to 1,188 s each on 32 vCPUs (AMD EPYC, AMD EPYC 9755, Intel Xeon).", "r²SCAN single points of the bicrystal and the perfect crystal, in our DFT code (136 atoms): 1,501 s on 32 vCPUs (Intel Xeon).", "search for the weakest cut, on the learned potential PET-MAD (136 atoms): 132 s on 16 vCPUs (AMD EPYC).", "r²SCAN relaxation and single point of the cleaved cell, in our DFT code, 2 runs (136 atoms): 2,572 to 4,269 s each on 32 vCPUs (AMD EPYC 9755, Intel Xeon).", "PBEsol relaxation of the bulk, in our DFT code (1 atoms): 13 s on 16 vCPUs (AMD EPYC).", "PBEsol single points of the bicrystal and the perfect crystal, in our DFT code (136 atoms): 45 s on one H100.", "PBEsol single point of the cleaved cell, in our DFT code (136 atoms): 43 s on one H100.", "RPBE relaxation of the bulk, in our DFT code (1 atoms): 14 s on 16 vCPUs (AMD EPYC).", "RPBE single points of the bicrystal and the perfect crystal, in our DFT code (136 atoms): 49 s on one H100.", "RPBE single point of the cleaved cell, in our DFT code (136 atoms): 51 s on one H100.", "r²SCAN single points of the bicrystal and the perfect crystal, in our DFT code (138 atoms): 91 s on one H100.", "search for the perfect crystal's weakest flat cut, on the learned potential PET-MAD (68 atoms): 30 s on 8 vCPUs (Intel Xeon).", "r²SCAN relaxation and single point of the cleaved cell, in our DFT code (68 atoms): 97 s on one H100."]}